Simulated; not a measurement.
{"formula": "LiHo3Ge2O8F2", "space_group": "C2/c", "property": "point defect", "of": {"defect": "O vacancy", "site": ["O", "8f", 0.2285, 0.4055, 0.6712]}, "method": {"name": "HSE06 supercell at one k-point, with the atoms held where r²SCAN left them after a search in PBEsol, and corrected for its size", "program": "VASP 6.6.1, with our DFT code for the band gap and the permittivities, and pydefect 0.10.1 for the correction", "known_error": "Seven anion vacancies' levels were 0.5 eV from measured ones on average."}, "notes": ["The remaining notes are on the crystal's structure and ground state.", "Ho is calculated as trivalent, with its 4f electrons held in the core, so their moment and levels are left out. Its PAW file is pslibrary's, regenerated with an added f projector that was set by agreement with VASP.", "The gap in r²SCAN is usually too narrow, but the 4f levels that are left out, above all Pr's and Tb's, can really lie inside a wide gap, and make the real one narrower still."], "caution": "Some of these results are doubtful; see the notes after them.", "structure": {"cell": {"a": 17.533, "b": 5.04, "c": 11.574, "beta": 130.71}, "sites": [["Li", "4c", 0.25, 0.25, 0], ["Ho", "4e", 0, 0.7104, 0.25], ["Ho", "8f", 0.1212, 0.2939, 0.1496], ["Ge", "8f", 0.1455, 0.2645, 0.4901], ["O", "8f", 0.0329, 0.4229, 0.4283], ["O", "8f", 0.1321, 0.0796, 0.9756], ["O", "8f", 0.1556, 0.4313, 0.3665], ["O", "8f", 0.2285, 0.4055, 0.6712], ["F", "8f", 0.0701, 0.0929, 0.6676]], "relaxed_in": "r²SCAN", "starting_structure": "a measured one from the Crystallography Open Database"}, "values": {"host_band_gap_eV": 6.18, "stable_charges": [2, 0], "further_charges_may_be_stable": true, "transition_levels": [{"charges": "+2/0", "above_valence_band_eV": 2.95, "below_conduction_band_eV": 3.23}]}, "ground_state": {"method": "r²SCAN", "program": "our DFT code", "energy_above_hull_meV_per_atom": 7, "magnetic_order_without_4f_moments": "none"}, "notes_on_the_results": {"notes": ["Charges from +2 to 0 were calculated, in a supercell of 96 atoms whose images lie 11.6 Å apart. There, at one mean-value k-point, away from Γ, VASP relaxed eight defect structures with PBEsol, and then, with r²SCAN, the best at each charge that the defect held. A relaxation stops, often at its first step in the second functional, once it is predicted to gain under 4 meV more in the first or 8 meV in the second, and that gain is counted. One that runs out of steps may have up to 50 meV left. The size correction (after Kumagai and Oba) uses a static permittivity of 11.4 to 16.5 by axis. Of three sites it is on the one that is lowest at a charge of +2, by 0.37 and 0.76 eV in PBEsol. Its other charges were started only there, and on another site its levels may differ. Of the four sites that O has, only three were calculated.", "VASP then ran HSE06 on three of the defect's structures and on the perfect cell, with the atoms held. Those are the states that were stable in r²SCAN or might become so, and the hybrid hasn't tested any other charge. The valence-band top is the perfect cell's highest level, moved by r²SCAN's step from its k-point to the true top, and the gap of 6.2 eV is HSE06's by our DFT code. The 4f electrons of Ho are held in the core, so any band edge, level or trapping that they would bring is left out.", "As the Fermi level rises through the gap, the defect's charge goes from +2 to 0. (+2/0) lies 2.95 eV above the valence-band top and 3.23 eV below the conduction-band bottom. It takes more than one electron at once (negative U), and there the charge +1 lies 0.42 eV higher. No negative state was found to be stable in the gap.", "Counting from the valence-band top, the study from r²SCAN's energies, in the same gap, has (+2/0) at 2.87 eV.", "At a charge of +2, its nearest Ge (at first 1.74 Å away) moves about 0.15 Å outwards. At a charge of 0, its nearest Ge (at first 1.74 Å away) moves about 0.3 Å inwards.", "No run was made at a negative charge, since the search stops where PBEsol shows no level of the defect's own for more electrons, so such a state isn't ruled out.", "HSE06 often makes so wide a gap too narrow, by a few tenths of an eV or, in the widest, by over 2 eV, so levels may lie further from one edge or both than is given, and one just inside the true gap may be missed."]}, "run_times": {"this_property": ["Our DFT code, r²SCAN single point (32 atoms, 24 k-points): 35 s on 4 vCPUs (Intel Xeon).", "Our DFT code, HSE06 single point (32 atoms, 24 k-points): 2.0 min on 16 vCPUs (AMD EPYC).", "Our DFT code, r²SCAN single point with band energies (32 atoms, 72 k-points, bands at 4 k-points): 17 s on 16 vCPUs (Intel Xeon).", "Our DFT code, r²SCAN DFPT Γ-point phonons, permittivity and Born charges with their ground state (32 atoms, 24 k-points, 24-point k-mesh for the field's response in a reduced basis): 26 min on 16 vCPUs (Intel Xeon).", "pydefect, finite-size charge corrections, 10 runs: 2 to 3 s each on 4 vCPUs (AMD EPYC), summing to 23 s.", "Its runs, timed or not, include those on the perfect crystal, and the semilocal search for the defect's structures."]}}